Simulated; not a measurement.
{"formula": "Sc2MnGe2", "space_group": "C2/m", "property": "magnetocrystalline anisotropy and orbital moments", "method": {"name": "r²SCAN with spin–orbit coupling, in the projected form, by second variation, summed by tetrahedra", "program": "dft", "known_error": "On 20 ferromagnetic metals in our tests, given their measured structures and orders, it had the measured easy direction for 16 and the anisotropy constant within a factor of two for 10, but another order can reverse its sign. r²SCAN has no unique form for spins that can tilt. On 60 random magnets with small cells, in the DFT code but with smearing, older PAW data and coarser k-meshes, the spin–orbit part in its multicollinear form, which we trust less, differed from the projected form's by a median of 21%, and had the other sign for 6. In the projected form, second variation came within 10% of self-consistent runs for 56 of the 58 of those that had both."}, "notes": ["In the calculated order, spins are opposed in all of the Mn–Mn pairs at 3.15 Å and in none at 4.07 Å. The real crystal's pattern can be another.", "The anisotropy is for 0 K, and includes the dipolar energy. We haven't tested the orbital moments against measurements.", "An element's sites are numbered as they come in the structure.", "The remaining notes are on the crystal's structure and ground state.", "r²SCAN can give a metal moments that are too large, or that the real one lacks, and can choose the wrong order."], "structure": {"cell": {"a": 10.419, "b": 4.074, "c": 9.642, "beta": 117.5}, "sites": [["Sc", "4i", 0.0075, 0, 0.1776], ["Sc", "4i", 0.1829, 0, 0.6055], ["Mn", "4i", 0.2799, 0, 0.136], ["Ge", "4i", 0.3623, 0, 0.9276], ["Ge", "4i", 0.4743, 0, 0.6165]], "relaxed_in": "r²SCAN", "starting_structure": "a calculated one from the Open Quantum Materials Database"}, "values": {"anisotropy_constant_MJ_per_m3": 0.063, "anisotropy_energy_meV_per_magnetic_atom": 0.036, "easy_axis": "b", "hard_axis": "[0.37 0 1]", "direction_is_clear_of_the_k_point_error": true, "orbital_moments_μB": {"spins along b": {"Sc2": -0.004, "Mn": 0.012}, "spins along [1 0 0.09]": {"Sc2": -0.006, "Mn": 0.013}}}, "ground_state": {"method": "r²SCAN", "program": "dft", "energy_above_hull_meV_per_atom": 24, "magnetic_order": "antiferromagnetic"}, "notes_on_the_results": {"notes": ["Spin–orbit coupling is added to the collinear state by second variation. In r²SCAN the spin moments within atomic spheres are Sc1 ±0.08, Sc2 ±0.20, Mn ±3.38 μB.", "The easiest direction is b. Spins along [1 0 0.09] cost 0.0355 meV per magnetic atom more, and along [0.37 0 1], the hardest, 0.0832. The barrier between the first two is K = 0.063 MJ/m³, to within about 0.018 from the k-points and how they are summed.", "In meV per magnetic atom, the energy along [1 0 0.09] less that along b is made of +0.042 from spin–orbit coupling in second variation with smearing, −0.002 from removing the smearing and −0.004 from the dipolar fields between the atoms (without a sample's shape). Half the change in each element's spin–orbit energy is Sc +0.004, Mn +0.053, Ge −0.017. That splits what two elements cause together equally between them, and would add up to the first part if second order were exact.", "Orbital moments are means over a site's atoms, projected on orthogonalised (Löwdin) atomic orbitals, in second variation, and positive where parallel to the atom's spin.", "The dipolar part is summed over the spin density of the run without spin–orbit coupling. It leaves out each atom's field on itself, taking an atom to be all the points that lie nearest to it. With touching spheres as the atoms, it would be −0.0017 meV per magnetic atom, in place of −0.0040.", "In its projected form, r²SCAN sees the spin density only along the direction that is being tested, so a tilt of the spins away from that direction has no exchange field.", "The finest k-mesh has 1,920 points. The directions' energies are summed on it by tetrahedra, which have no smearing but converge more slowly with the k-mesh. The density, the spin and orbital moments and the elements' shares have a Gaussian smearing of 0.1 eV. The PAW data and the cutoff, of 528 eV, are the defaults of the DFT code."]}, "run_times": {"this_property": ["r²SCAN single point (10 atoms, 240 k-points, spin-polarised): 27 s on 8 vCPUs (Intel Xeon).", "NumPy and SciPy, dipolar sum over the spin density: 4 s on 8 vCPUs (Intel Xeon).", "r²SCAN single point with force-theorem magnetic anisotropy, continued from the converged state (10 atoms, 240 k-points, 1,920-point k-mesh for the non-self-consistent bands, spin-polarised): 4.8 min on 8 vCPUs (Intel Xeon).", "Together these used 43 vCPU-minutes."]}}